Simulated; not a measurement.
{"material": "amorphous Si₅₁B₂₅Zr₂₄ oxynitride with 24% N", "nominal_atomic_percent": {"B": 9.35, "N": 15.03, "O": 47.58, "Si": 19.07, "Zr": 8.97}, "how_its_cells_were_made": "The learned potential PET-MAD-S 1.6 cooled 6 melts of about 98 atoms (starting temperature 4100 to 4400 K) at 110 to 120 K/ps, with its pressure corrected to DFT's, to 45% of their starting temperature, and then to 300 K in a few ps. VASP, in r²SCAN+rVV10 without spin, then relaxed each glass's atoms and volume at 0 K. Springs kept the hot anions from pairing. So fast a quench leaves more disorder than a real glass has, and the composition may really crystallise or unmix.", "caution": "Some of these results are doubtful; see the notes after them.", "cells": 6, "density": {"method": "The volume that VASP's r²SCAN+rVV10 gave after the learned potential's quench.", "known_error": "It was 4% from the measured density (root mean square) in 45 oxide glasses and dense films.", "g_per_cm3": 3.17}, "thermal_conductivity": {"method": "Calculated by the harmonic theory of Allen and Feldman, in r²SCAN+rVV10 without spin, by our plane-wave PAW DFT code. That relaxed each cell's atoms again at its volume, to 0.003 eV/Å, and found its force constants by perturbation theory, at 500 eV and Γ. They were interpolated to 4×4×4 wavevectors, with the long-ranged forces of the Born charges. A mode's diffusivity sums its couplings to the others by the heat flux, and we gave that sum's delta function a Gaussian's standard deviation of 1.5 to 1.7 meV, which is four spacings of the lower half of the modes. The modes have Bose–Einstein statistics, and the structure is frozen at every temperature. Anharmonicity, the long free paths of sound waves, any electrons' heat and a film's interfaces are left out.", "known_error": "It usually reads low, and it failed its check on films. For about 55 bulk oxide glasses at room temperature, it gave a median 0.8 of the measured value, and 0.65 to 1.1 for eight in ten. About a quarter of those were measured as diffusivities, which we multiplied by our own heat capacities. For 19 oxide and nitride films the median was 0.8 too, but that range was 0.5 to 1.6, and it predicted the changes between one laboratory's films no better than assuming none. In–Zn and In–Ga–Zn oxides read 0.45 to 0.75, and no oxide of Hf or Zr could be checked. Other temperatures are nearly unchecked, and the cold values can be much lower still, as Si₃N₄'s was at 100 K.", "numerical_tests": "In tests on three to fourteen oxide cells each, other k-points, a higher cutoff or HSE06 moved the value at 300 K by under 2%. Twice the atoms moved Al₂O₃'s by 2%, and SiO₂'s by −1 ± 8%. VASP's force constants, with our own sum, agreed within 3% in two cells.", "at_300_k_w_per_m_k": 0.783, "its_standard_error_over_the_cells": 0.04, "by_cell_at_300_k_w_per_m_k": {"1": 0.69, "2": 0.773, "3": 0.937, "4": 0.691, "5": 0.895, "6": 0.715}, "thermal_diffusivity_at_300_k_mm2_per_s": 0.398, "by_temperature_w_per_m_k": {"100 K": 0.378, "150 K": 0.531, "200 K": 0.641, "250 K": 0.722, "300 K": 0.783, "400 K": 0.869, "500 K": 0.922, "600 K": 0.957}}, "minimum_thermal_conductivity": {"method": "Cahill and Pohl's formula, for comparison, with the speeds of sound from Voigt's averages of VASP's r²SCAN+rVV10 elastic constants. For those a learned potential proposed how the ions follow a strain.", "known_error": "For about 75 oxides and nitrides, the value at 300 K was a median 1.0 times the measured one, and 0.7 to 1.6 for eight in ten. Such cells' Young's moduli average about a fifth under the measured ones, so the speeds are probably a tenth low.", "longitudinal_and_transverse_speeds_km_per_s": [6.13, 3.48], "at_300_k_w_per_m_k": 1.1, "at_high_temperature_w_per_m_k": 1.3}, "thermodynamics": {"method": "Our harmonic sums over the same r²SCAN+rVV10 modes of our DFT code, at constant volume.", "known_error": "They weren't checked against measurements. They leave out anharmonicity, expansion, the glass transition and the configurational entropy.", "heat_capacity_j_per_g_k": {"100 K": 0.214, "150 K": 0.342, "200 K": 0.451, "250 K": 0.543, "300 K": 0.619, "400 K": 0.733, "500 K": 0.81, "600 K": 0.862}, "vibrational_entropy_at_300_k_j_per_k_and_mole_of_atoms": 13.9, "zero_point_energy_mev_per_atom": 103.0}, "vibrations": {"method": "Our sums over the same harmonic r²SCAN+rVV10 modes and Allen–Feldman diffusivities of our DFT code, with the cells pooled. A participation ratio is 1 where all atoms share a mode's energy equally.", "known_error": "They weren't checked against measurements. In four cells of various glasses, VASP's wavenumbers agreed within about 5 cm⁻¹ (root mean square). So small a cell describes the lowest band poorly, and overstates a localised mode's participation ratio.", "columns": ["per cent of the modes", "their mean diffusivity in mm²/s", "per cent of the conductivity at 300 K", "their mean participation ratio at Γ", "per cent of the infrared intensity at Γ, by the Born charges of every cell"], "by_wavenumber_per_cm": {"0 to 200": [17.2, 0.638, 44.1, 0.35, 1.6], "200 to 400": [25.0, 0.384, 34.1, 0.41, 8.8], "400 to 600": [18.8, 0.272, 13.8, 0.37, 13.5], "600 to 800": [13.6, 0.189, 4.6, 0.24, 14.4], "800 to 1000": [11.9, 0.168, 2.1, 0.17, 25.2], "1000 to 1200": [8.9, 0.2, 1.1, 0.13, 20.6], "1200 to 1400": [3.4, 0.124, 0.1, 0.06, 9.3], "1400 to 1600": [0.8, 0.094, 0.0, 0.03, 3.7], "1600 to 1800": [0.1, 0.074, 0.0, 0.02, 0.7], "1800 to 2000": [0.2, 0.027, 0.0, 0.02, 1.4], "2000 to 2200": [0.1, 0.049, 0.0, 0.02, 0.8]}}, "dielectric_response": {"method": "Perturbation theory in r²SCAN+rVV10 by our DFT code, on a shifted 2×2×2 mesh, with the ions' part from the harmonic modes at Γ. One soft mode can dominate that part in a cell, so these are medians over every cell.", "known_error": "These weren't themselves checked against measurements. In 356 oxide cells both constants were a median 2% above those of a method in VASP, whose static constant erred by about 25% against measured oxides. That one was 1.6 to 1.8 times too high for five of nine films with much La or Zr, and only 0.4 to 0.6 of the four highest measured constants, those of Nb₂O₅, SrTa₂O₆, LaLuO₃ and a bismuth borate.", "electronic_dielectric_constant": 3.13, "static_dielectric_constant": 8.23, "mean_born_charges_e": {"B": 2.21, "N": -2.24, "O": -1.95, "Si": 3.37, "Zr": 4.56}}, "notes_on_the_results": {"caution": ["In these cells, as last relaxed in r²SCAN+rVV10 by our DFT code, boron has only two neighbours within 2 Å at 8 of 55 sites. The learned potential's fast quench often leaves such atoms, which a real glass needn't have. In r²SCAN+rVV10, cells with them typically have a harmonic mode at 1,800 to 2,100 cm⁻¹, which cells without them lack."]}, "run_times": ["r²SCAN+rVV10 relaxation, perturbation theory with a field and Allen–Feldman sums in our DFT code, 6 runs (96 to 99 atoms): 413 to 531 s each on 16 vCPUs (AMD EPYC)."]}